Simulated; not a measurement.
{"material": "amorphous SiO₂/largely crystalline HfO₂ with an oxide layer of 75% Pa and 25% In", "family": "dipole layers between amorphous silica and largely crystalline hafnia", "design": {"dopant": "In", "codopant": "Pa", "share": 75}, "added_cations_1e14_per_cm2": {"In": 1.81, "Pa": 5.44}, "method": "Learned potentials made this structure. NEP89 quenched the two films, and PET-MAD relaxed them, and then, with every mass set to 25 u, melted the middle of the stack at 5000 K, held it at 3200 K for 4.5 ps, cooled it to 1400 K in 9 ps and then to 100 K, and relaxed it. r²SCAN at 500 eV (PAW, Γ point, dipole correction) then relaxed it for up to 12 steps, towards 0.12 eV/Å. Atoms tagged 0 stayed where the potentials put them, and those tagged 2 moved as one body. The undoped stacks' and crystalline oxides' values were calculated beforehand in the DFT code, with the same PAW files. A threshold shift is the vacuum step of a blank, which is the same stack with a layer of HfO₂, less this stack's.", "check_against_measurements": "This method missed its check: for six elements, differences between mean shifts were 0.32 V off, where 0.25 was allowed and predicting no change gives 0.44. That supports a large change's direction, and not its size. The other quantities are unchecked. No measured shift was compared for In. No measured shift was compared for Pa.", "limits": "There is no silicon channel, gate metal or fixed charge, and the layer was put at the interface by hand. The potentials have no explicit long-range electrostatics. PET-MAD's energies favour large dipoles more than r²SCAN's do, so it probably exaggerates differences between layers. The slab's free faces can set its gap. The melt's height is fixed by an assumed volume for each oxide, which the added thickness mostly repeats.", "note": "This is one small glass. Its step scatters from glass to glass by 0.6 to 1.2 V, depending on the layer, so only the mean of many is a prediction. A state's shares are as the DFT code divides it among the atoms, and another division would give other shares.", "zero_of_the_shifts": "The blank only adds HfO₂ to HfO₂, which should shift nothing, yet its vacuum step lies 0.26 ± 0.05 V from that of the stack with no layer, for an unknown cause. So the zero of these shifts is unsure by about that much, and those from the blank were mostly more negative than the measured ones. This layer's mean shift is negative from the blank and positive from the stack with no layer, so the calculation doesn't show which way it moves a threshold.", "threshold_shift_of_all_cells_V": {"mean": -0.176, "standard_error": 0.06, "cells": 127, "mean_from_the_stack_with_no_layer": 0.085}, "r2SCAN": {"vacuum_step_hafnia_less_silica_eV": -1.122, "slab_gap_eV": 2.515, "highest_filled_state_shares": {"Si": 0.0, "O": 0.94, "Hf": 0.06, "Pa": 0.0, "In": 0.0}, "lowest_empty_state_shares": {"Si": 0.0, "O": 0.12, "Hf": 0.01, "Pa": 0.87, "In": 0.0}, "threshold_shift_V": -0.038, "largest_force_left_eV_per_angstrom": 0.091, "dopants": {"In": {"effective_coordination_number": 5.98, "oxygen_bond_angstrom": 2.187, "share_of_its_oxygens_on_Si": 0.17, "share_of_its_oxygens_on_Hf": 0.75}, "Pa": {"effective_coordination_number": 5.68, "oxygen_bond_angstrom": 2.202, "share_of_its_oxygens_on_Si": 0.41, "share_of_its_oxygens_on_Hf": 0.48}}, "Si_O_Si_bridges": 41, "oxygens_on_one_Si": 14, "O_O_bonds": 0}, "structure_from_the_learned_potentials": {"cell_angstrom": [10.5, 10.5, 30.0], "elements": "Si Si O O Si O Si O Si Si O O O O O O Si O O Si O O Si O O O O O Si O O O O Si O O Si Si O O Si O Si Si O O Si Si O O O O O O Si O O O O O O O Si O O Si O Si Si O O Si O O O O O O Hf O Hf O O O Hf O O O O O O O Hf O O Hf O O O Hf O Hf Hf Hf Hf O Hf O Hf Hf O Hf O O O O O Hf O O Hf Hf O O Hf Hf O O O O O O O O O Hf Hf O O O Hf O Hf Hf O O Pa O O O In Pa O O Pa O O Pa O Pa O O O O O O In O Pa O", "tags": "01010000111000011101111001001111111001100001110001010110001110011110111022211112211121111122122211112122122121122121211221212111121112221121111211111111111111111111111111", "positions_angstrom": [[4.026, 0.804, 6.207], [9.302, 0.191, 11.138], [7.85, 9.579, 5.361], [8.136, 5.898, 10.026], [6.425, 9.243, 6.119], [7.815, 1.216, 8.575], [9.622, 6.257, 6.036], [5.628, 2.714, 8.854], [5.766, 8.152, 11.46], [2.829, 2.495, 10.71], [7.822, 3.26, 10.093], [0.784, 2.546, 5.516], [5.471, 4.987, 5.567], [0.204, 5.222, 5.336], [9.85, 6.064, 7.655], [6.27, 7.623, 9.986], [6.892, 2.062, 9.586], [2.039, 9.971, 9.702], [6.724, 6.075, 7.628], [6.726, 6.227, 9.286], [10.257, 4.107, 9.449], [3.575, 3.852, 10.265], [9.393, 3.239, 10.475], [9.876, 7.841, 5.689], [8.093, 5.905, 5.527], [4.906, 9.487, 11.091], [2.8, 4.302, 5.455], [1.184, 4.244, 7.529], [4.333, 6.778, 13.695], [3.941, 1.45, 11.219], [1.323, 6.233, 9.496], [2.143, 1.988, 9.336], [9.144, 5.021, 18.269], [4.714, 4.035, 9.145], [5.633, 5.169, 9.776], [3.598, 0.368, 7.74], [8.024, 10.09, 8.484], [1.149, 6.58, 11.097], [5.2, 2.708, 16.57], [4.524, 2.376, 6.051], [1.084, 0.961, 5.819], [5.212, 10.276, 5.735], [9.383, 9.387, 5.931], [8.856, 5.746, 11.482], [9.801, 1.682, 10.634], [2.375, 10.209, 12.523], [1.238, 4.073, 5.917], [2.177, 0.593, 8.529], [4.113, 4.438, 7.708], [5.351, 0.473, 13.225], [6.049, 7.687, 5.72], [10.202, 5.065, 14.595], [2.629, 0.649, 5.339], [8.466, 9.801, 10.022], [5.665, 1.158, 16.537], [6.734, 9.429, 7.721], [9.28, 9.691, 7.536], [1.032, 0.646, 7.407], [6.438, 1.131, 10.819], [10.074, 6.8, 11.438], [1.953, 7.938, 11.357], [10.432, 10.447, 5.238], [4.257, 4.004, 6.151], [7.001, 1.129, 15.628], [3.801, 4.462, 18.242], [1.659, 9.519, 11.229], [6.912, 8.603, 12.535], [0.467, 5.274, 8.549], [5.169, 0.496, 11.608], [4.813, 7.011, 12.159], [0.094, 9.805, 11.452], [6.55, 6.152, 6.034], [5.492, 9.842, 23.95], [7.958, 8.423, 22.608], [2.943, 9.966, 24.063], [0.765, 2.078, 14.484], [9.228, 10.108, 20.25], [1.247, 2.963, 20.415], [0.105, 5.118, 16.607], [10.466, 9.993, 24.106], [9.794, 1.419, 23.754], [9.309, 6.572, 20.236], [0.216, 8.275, 22.052], [1.16, 4.576, 18.428], [9.561, 4.756, 23.621], [9.234, 3.02, 19.815], [6.688, 6.621, 20.412], [6.426, 2.981, 19.487], [4.114, 10.056, 20.111], [0.246, 4.828, 22.005], [3.054, 6.623, 23.991], [7.982, 4.571, 22.437], [5.111, 1.343, 19.917], [0.558, 3.082, 23.9], [8.427, 6.449, 24.081], [6.714, 10.027, 22.38], [1.967, 4.122, 15.938], [1.353, 6.576, 20.206], [5.414, 4.978, 21.943], [2.54, 3.021, 18.841], [5.522, 1.367, 22.145], [5.115, 8.304, 19.818], [4.197, 8.305, 23.502], [1.887, 3.078, 22.374], [0.004, 8.347, 19.92], [2.71, 8.332, 22.088], [1.599, 10.029, 22.457], [1.068, 1.436, 18.217], [4.249, 1.119, 23.754], [10.324, 1.301, 19.858], [6.524, 8.318, 18.32], [9.619, 8.098, 23.658], [0.367, 6.508, 23.962], [5.416, 8.352, 21.87], [2.788, 4.87, 22.147], [9.012, 0.979, 18.027], [5.775, 1.809, 24.762], [2.518, 6.816, 18.284], [0.147, 1.292, 22.036], [8.645, 3.028, 24.462], [6.923, 6.397, 22.564], [0.0, 1.164, 16.19], [8.033, 0.939, 23.033], [3.974, 3.065, 20.364], [4.317, 5.006, 23.656], [7.86, 9.976, 18.723], [5.59, 6.028, 14.54], [1.27, 6.62, 16.78], [4.111, 6.565, 19.756], [3.473, 3.083, 23.825], [9.071, 8.382, 18.443], [9.701, 3.051, 16.644], [3.278, 5.543, 14.003], [5.546, 6.835, 23.938], [2.727, 1.214, 22.233], [1.68, 6.533, 22.393], [5.229, 4.801, 19.826], [6.626, 10.224, 20.348], [6.005, 4.362, 24.442], [3.822, 8.536, 18.041], [7.906, 6.68, 18.722], [9.318, 10.39, 15.252], [10.37, 4.774, 19.961], [6.834, 2.876, 23.523], [1.345, 8.505, 18.476], [1.817, 2.677, 11.939], [7.78, 6.092, 14.828], [7.888, 6.005, 12.733], [1.256, 10.168, 20.398], [8.817, 6.562, 16.472], [4.938, 8.344, 16.256], [4.115, 4.505, 15.874], [3.977, 8.184, 14.409], [3.495, 2.656, 14.343], [7.475, 10.06, 14.135], [4.028, 6.402, 16.703], [6.215, 0.745, 18.047], [1.345, 3.959, 13.614], [8.497, 0.438, 12.512], [3.028, 0.64, 14.295], [1.82, 0.178, 15.941], [4.622, 0.052, 15.958], [6.888, 8.377, 15.398], [1.614, 5.383, 12.05], [3.692, 1.436, 18.383], [7.379, 4.259, 15.879], [2.537, 10.206, 18.538], [9.44, 4.208, 11.803], [7.833, 3.245, 17.767], [6.529, 5.197, 18.235]]}, "structure_after_r2SCAN": {"cell_angstrom": [10.5, 10.5, 30.0], "elements": "Si Si O O Si O Si O Si Si O O O O O O Si O O Si O O Si O O O O O Si O O O O Si O O Si Si O O Si O Si Si O O Si Si O O O O O O Si O O O O O O O Si O O Si O Si Si O O Si O O O O O O Hf O Hf O O O Hf O O O O O O O Hf O O Hf O O O Hf O Hf Hf Hf Hf O Hf O Hf Hf O Hf O O O O O Hf O O Hf Hf O O Hf Hf O O O O O O O O O Hf Hf O O O Hf O Hf Hf O O Pa O O O In Pa O O Pa O O Pa O Pa O O O O O O In O Pa O", "tags": "01010000111000011101111001001111111001100001110001010110001110011110111022211112211121111122122211112122122121122121211221212111121112221121111211111111111111111111111111", "positions_angstrom": [[4.026, 0.804, 6.207], [9.314, 0.188, 11.094], [7.85, 9.579, 5.361], [8.177, 5.848, 9.926], [6.425, 9.243, 6.119], [7.815, 1.216, 8.575], [9.622, 6.257, 6.036], [5.628, 2.714, 8.854], [5.785, 8.178, 11.399], [2.822, 2.51, 10.703], [7.849, 3.244, 10.093], [0.784, 2.546, 5.516], [5.471, 4.987, 5.567], [0.204, 5.222, 5.336], [9.85, 6.064, 7.655], [6.33, 7.624, 9.964], [6.896, 2.069, 9.574], [2.032, 9.953, 9.681], [6.724, 6.075, 7.628], [6.742, 6.217, 9.264], [10.3, 4.112, 9.472], [3.583, 3.854, 10.258], [9.42, 3.215, 10.457], [9.876, 7.841, 5.689], [8.093, 5.905, 5.527], [4.912, 9.504, 11.017], [2.8, 4.302, 5.455], [1.184, 4.244, 7.529], [4.251, 6.877, 13.588], [3.908, 1.442, 11.216], [1.316, 6.298, 9.432], [2.124, 1.983, 9.347], [8.991, 5.202, 18.03], [4.725, 4.043, 9.139], [5.645, 5.172, 9.78], [3.598, 0.368, 7.74], [8.024, 10.09, 8.484], [1.12, 6.619, 11.022], [5.295, 2.934, 16.414], [4.524, 2.376, 6.051], [1.084, 0.961, 5.819], [5.212, 10.276, 5.735], [9.383, 9.387, 5.931], [8.844, 5.714, 11.398], [9.847, 1.66, 10.573], [2.34, 10.25, 12.488], [1.238, 4.073, 5.917], [2.177, 0.593, 8.529], [4.113, 4.438, 7.708], [5.366, 0.508, 13.17], [6.049, 7.687, 5.72], [10.127, 5.216, 14.374], [2.629, 0.649, 5.339], [8.448, 9.792, 10.02], [5.56, 1.341, 16.363], [6.734, 9.429, 7.721], [9.28, 9.691, 7.536], [1.032, 0.646, 7.407], [6.429, 1.149, 10.803], [10.044, 6.797, 11.392], [1.944, 7.945, 11.364], [10.432, 10.447, 5.238], [4.257, 4.004, 6.151], [6.938, 1.231, 15.524], [3.72, 4.531, 17.953], [1.649, 9.522, 11.204], [6.917, 8.646, 12.482], [0.467, 5.274, 8.549], [5.159, 0.504, 11.563], [4.793, 7.059, 12.072], [0.078, 9.77, 11.418], [6.55, 6.152, 6.034], [5.26, 10.061, 23.715], [7.726, 8.642, 22.373], [2.71, 10.184, 23.828], [0.83, 2.056, 14.371], [8.998, 10.311, 20.035], [1.013, 3.198, 20.179], [-0.041, 5.3, 16.396], [10.233, 10.212, 23.872], [9.562, 1.638, 23.519], [9.086, 6.766, 19.999], [-0.02, 8.49, 21.82], [1.068, 4.878, 18.233], [9.329, 4.975, 23.386], [9.023, 3.238, 19.55], [6.461, 6.817, 20.146], [6.224, 3.165, 19.295], [3.885, 10.26, 19.844], [0.011, 5.051, 21.769], [2.822, 6.842, 23.756], [7.75, 4.79, 22.202], [4.898, 1.547, 19.699], [0.325, 3.301, 23.665], [8.195, 6.668, 23.846], [6.482, 10.246, 22.146], [1.839, 4.292, 15.754], [1.118, 6.805, 19.986], [5.195, 5.183, 21.704], [2.35, 3.225, 18.638], [5.29, 1.586, 21.91], [4.877, 8.49, 19.587], [3.965, 8.524, 23.267], [1.655, 3.297, 22.14], [-0.219, 8.567, 19.698], [2.478, 8.551, 21.853], [1.366, 10.248, 22.222], [0.887, 1.667, 18.03], [4.017, 1.338, 23.519], [10.114, 1.505, 19.655], [6.285, 8.5, 18.063], [9.387, 8.317, 23.424], [0.135, 6.727, 23.728], [5.182, 8.546, 21.632], [2.555, 5.089, 21.912], [8.818, 1.194, 17.845], [5.542, 2.028, 24.527], [2.264, 7.032, 18.056], [-0.09, 1.526, 21.798], [8.412, 3.247, 24.228], [6.691, 6.616, 22.329], [-0.1, 1.317, 16.06], [7.801, 1.158, 22.798], [3.738, 3.278, 20.157], [4.084, 5.225, 23.421], [7.652, 10.174, 18.513], [5.472, 6.108, 14.475], [1.115, 6.823, 16.489], [3.893, 6.717, 19.47], [3.241, 3.302, 23.59], [8.844, 8.581, 18.217], [9.614, 3.209, 16.446], [3.166, 5.664, 13.875], [5.313, 7.054, 23.703], [2.495, 1.433, 21.998], [1.448, 6.752, 22.158], [5.06, 4.983, 19.598], [6.394, 10.389, 20.119], [5.773, 4.58, 24.207], [3.597, 8.726, 17.81], [7.721, 6.86, 18.477], [9.235, 10.505, 15.164], [10.195, 4.999, 19.732], [6.602, 3.095, 23.288], [1.111, 8.711, 18.252], [1.838, 2.712, 11.961], [7.69, 6.268, 14.63], [7.769, 5.979, 12.555], [1.03, 10.387, 20.155], [8.741, 6.752, 16.243], [4.84, 8.502, 16.13], [4.061, 4.678, 15.785], [3.931, 8.303, 14.267], [3.425, 2.819, 14.329], [7.407, 10.192, 14.039], [3.875, 6.569, 16.549], [6.04, 0.932, 17.881], [1.327, 4.122, 13.539], [8.52, 0.489, 12.46], [2.836, 0.848, 14.208], [1.732, 0.273, 15.95], [4.482, 0.275, 15.785], [6.804, 8.504, 15.255], [1.596, 5.372, 11.894], [3.519, 1.672, 18.131], [7.398, 4.489, 15.668], [2.343, 10.416, 18.197], [9.46, 4.195, 11.784], [7.691, 3.403, 17.572], [6.39, 5.333, 17.994]]}, "run_times": ["melt and quench of 2 cells with the learned potential PET-MAD, 64 runs (170 atoms): 4,447 to 6,312 s each on 4 vCPUs (AMD EPYC).", "r²SCAN relaxation, 128 runs (170 atoms): 335 to 3,341 s each on 16 vCPUs (AMD EPYC, Intel Xeon).", "HSE06 single point, 4 runs (170 atoms): 583 to 734 s each on 16 vCPUs (AMD EPYC)."]}